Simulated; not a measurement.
{"formula": "AgCu3F6", "space_group": "C2/m", "property": "altermagnetism and spin splitting", "method": {"name": "r²SCAN+U (U = 3 eV on Cu)", "program": "dft", "known_error": "Its classing of a given order agreed with a second analysis for all 137 antiferromagnets in our tests, and r²SCAN overstated the largest splitting by 40% in the one metal that we set against photoemission (Yang et al., arXiv:2405.12575)."}, "notes": ["These values belong to the calculated collinear order, which may well not be the real one, and another order would have others.", "In the calculated order, spins are parallel out to 3.14 Å, and opposed in all of the Cu2–Cu2 pairs at 3.65 Å and in all at 4.82 Å. An element's sites are numbered as they come in the structure. The real crystal's pattern can be another.", "The remaining notes are on the crystal's structure and ground state.", "In our tests on five chlorides and bromides, the gap in r²SCAN with a U was up to 1.5 eV too narrow. We have tested no fluoride, whose gap may be several eV too narrow.", "r²SCAN+U can choose the wrong magnetic order, or give one to a crystal that really has none.", "Where Cu is beyond divalent, the gap and the moments can be false: r²SCAN with a U gave both to LaCuO₃, whose films are paramagnetic metals (Wang et al., arXiv:2504.07369, 2025).", "With a U, an order of the d orbitals can distort a crystal far more than it really does."], "structure": {"cell": {"a": 10.817, "b": 7.307, "c": 3.142, "beta": 92.59}, "sites": [["Ag", "2a", 0, 0, 0], ["Cu", "2b", 0, 0.5, 0], ["Cu", "4f", 0.25, 0.25, 0.5], ["F", "4i", 0.1895, 0, 0.4673], ["F", "8j", 0.1242, 0.2966, 0.8944]], "relaxed_in": "r²SCAN+U (U = 3 eV on Cu)", "starting_structure": "a calculated one from the Alexandria database"}, "values": {"is_altermagnet": true, "largest_spin_moment_within_a_sphere_μB": 0.74, "wave_type": "d", "mean_splitting_in_the_top_1_eV_of_filled_states_eV": 0.046, "mean_splitting_in_the_bottom_1_eV_of_empty_states_eV": 0.02, "largest_splitting_in_those_filled_states_eV": 0.129, "is_clearly_below_other_sorts_of_order": false, "best_other_order_less_best_altermagnet_meV_per_magnetic_atom": -0.3}, "ground_state": {"method": "r²SCAN+U", "program": "dft", "energy_above_hull_meV_per_atom": 90, "magnetic_order": "antiferromagnetic"}, "notes_on_the_results": {"notes": ["It is an altermagnet, of d-wave type. No translation or inversion takes one spin's atoms to the other's, but a twofold rotation does. So the two spins' bands are split, with a sign that changes across two surfaces through Γ. Of the orders that were searched, the best that isn't an altermagnet lies within 1 meV per magnetic atom of it, which is too close to rank. That compares the best order of each sort on the structure and k-points of the search's rougher runs, and so leaves out what each gains by relaxing. An order that alternates from cell to cell is no altermagnet. For each of the 5 distinct ways to double the cell, the one that is most like this order was also run, with no atom moved from this order's own relaxed structure. The lowest of those, which alternates across the (2 0 −1) planes, lies within 1 meV per magnetic atom of it, which is too close to rank. The energy that is given for the best other order counts the lowest of the doubled cells too.", "The splittings leave out spin–orbit coupling, and are between each band and the same band of the other spin at its k-point. A mean splitting is over a mesh of 1,009 k-points that is skewed to keep off the planes where symmetry allows no splitting. The largest splitting found in the top 1 eV of the filled states is 0.13 eV, between −0.23 and −0.10 eV from the valence top, at the zone-boundary point k = (0.5, 0.5, 0). Bands are paired in order of energy, which understates a splitting where they cross. Here k is in the reciprocal axes of the conventional cell.", "Its class and wave type belong to the distorted crystal, and can be others in space group Cmmm, with which the relaxation began.", "The remaining notes are on the crystal's structure and ground state.", "The crystal's relaxation began in space group Cmmm with 10 atoms in the primitive cell, and didn't keep that symmetry."]}, "run_times": {"this_property": ["r²SCAN+U single point with band energies (10 atoms, 300 k-points, bands at 504 k-points, spin-polarised): 52 s on 16 vCPUs (AMD EPYC).", "r²SCAN+U single point, 6 runs (spin-polarised): from 14 s (10 atoms, 192 k-points) to 53 s (20 atoms, 96 k-points) on 16 vCPUs (AMD EPYC), summing to 2.8 min.", "Together these used 59 vCPU-minutes."]}}